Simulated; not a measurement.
{"material": "amorphous SiO₂/largely crystalline HfO₂ with an oxide layer of 75% Ga and 25% Eu", "family": "dipole layers between amorphous silica and largely crystalline hafnia", "design": {"dopant": "Eu", "codopant": "Ga", "share": 75}, "added_cations_1e14_per_cm2": {"Eu": 1.81, "Ga": 5.44}, "method": "Learned potentials made this structure. NEP89 quenched the two films, and PET-MAD relaxed them, and then, with every mass set to 25 u, melted the middle of the stack at 5000 K, held it at 3200 K for 4.5 ps, cooled it to 1400 K in 9 ps and then to 100 K, and relaxed it. r²SCAN in VASP at 420 eV (PAW, Γ point, dipole correction) then relaxed it for up to 12 steps, towards 0.12 eV/Å. Atoms tagged 0 stayed where the potentials put them, and those tagged 2 moved as one body. A threshold shift is the vacuum step of a blank, which is the same stack with a layer of HfO₂, less this stack's. The learned potential is poor for open 4f shells, so it melted Y in place of Eu, and only the DFT relaxation tells the two apart. There Eu is trivalent, with its 4f electrons held in the core, so their levels are left out of the gap. Our DFT code has no PAW file of Eu, Gd or Yb with 4f in the core, so VASP calculated these cells. The undoped ones are our DFT code's.", "check_against_measurements": "This method missed its check: for six elements, differences between mean shifts were 0.32 V off, where 0.25 was allowed and predicting no change gives 0.44. That supports a large change's direction, and not its size. The other quantities are unchecked. No measured shift was compared for Eu. No measured shift was compared for Ga.", "limits": "There is no silicon channel, gate metal or fixed charge, and the layer was put at the interface by hand. The potentials have no explicit long-range electrostatics. PET-MAD's energies favour large dipoles more than r²SCAN's do, so it probably exaggerates differences between layers. The slab's free faces can set its gap. The melt's height is fixed by an assumed volume for each oxide, which the added thickness mostly repeats.", "note": "This is one small glass. Its step scatters from glass to glass by 0.6 to 1.2 V, depending on the layer, so only the mean of many is a prediction. A state's shares are of its weight inside VASP's PAW spheres, and another division would give other shares.", "zero_of_the_shifts": "The blank only adds HfO₂ to HfO₂, which should shift nothing, yet its vacuum step lies 0.26 ± 0.05 V from that of the stack with no layer, for an unknown cause. So the zero of these shifts is unsure by about that much, and those from the blank were mostly more negative than the measured ones. This layer's mean shift is negative from the blank and positive from the stack with no layer, so the calculation doesn't show which way it moves a threshold.", "threshold_shift_of_all_cells_V": {"mean": -0.096, "standard_error": 0.076, "cells": 128, "mean_from_the_stack_with_no_layer": 0.169}, "r2SCAN": {"vacuum_step_hafnia_less_silica_eV": -0.846, "slab_gap_eV": 3.208, "highest_filled_state_shares": {"O": 0.94, "Si": 0.0, "Hf": 0.06, "Eu": 0.0, "Ga": 0.0}, "lowest_empty_state_shares": {"O": 0.38, "Si": 0.03, "Hf": 0.1, "Eu": 0.02, "Ga": 0.47}, "threshold_shift_V": -0.256, "largest_force_left_eV_per_angstrom": 0.082, "dopants": {"Eu": {"effective_coordination_number": 6.99, "oxygen_bond_angstrom": 2.384, "share_of_its_oxygens_on_Si": 0.44, "share_of_its_oxygens_on_Hf": 0.69}, "Ga": {"effective_coordination_number": 4.19, "oxygen_bond_angstrom": 1.897, "share_of_its_oxygens_on_Si": 0.35, "share_of_its_oxygens_on_Hf": 0.65}}, "Si_O_Si_bridges": 40, "oxygens_on_one_Si": 16, "O_O_bonds": 0}, "structure_from_the_learned_potentials": {"cell_angstrom": [10.5, 10.5, 29.0], "elements": "O Si O Si O O Si Si O Si O Si O O O O Si O O O O Si Si O O O Si O O O O O Si O O O O Si O O O O Si O O Si Si Si O O O Si O O Si O O O O O O Si Si O O O O O Si Si Si Si O O O O O Hf O Hf O Hf O O O O Hf O O O Hf O O O Hf Hf O O O O O Hf O O O Hf O O O O O Hf Hf Hf Hf Hf Hf O O Hf O O O O Hf Hf O Hf O O Hf O Hf O O O O Hf Hf Hf O O O O Eu Ga Ga Ga Ga O Ga O Eu O O O O O O O O O O Ga", "tags": "11000111100000111010100001100110101010001001010000001100100111111111110012121112111122121221121111122122122212211212212221221212222211112212121111111111111111111111", "positions_angstrom": [[3.174, 2.548, 12.388], [6.686, 3.148, 11.134], [5.775, 4.204, 5.664], [0.482, 7.724, 6.308], [7.397, 4.171, 7.674], [2.795, 3.728, 10.089], [7.895, 9.448, 11.883], [3.062, 6.903, 12.411], [5.207, 3.827, 11.105], [7.151, 4.893, 6.228], [1.87, 5.605, 8.543], [2.647, 4.184, 8.554], [4.549, 8.046, 6.566], [10.038, 4.964, 7.539], [6.85, 2.406, 9.715], [8.095, 4.054, 11.116], [6.039, 7.112, 9.907], [0.224, 9.252, 5.763], [7.599, 7.591, 9.685], [6.677, 8.81, 7.678], [7.607, 10.132, 13.394], [1.114, 0.074, 6.216], [10.056, 5.0, 5.908], [2.691, 8.866, 8.469], [0.391, 0.531, 7.584], [3.242, 5.256, 12.248], [4.904, 7.638, 14.686], [0.072, 7.45, 7.883], [1.223, 1.496, 5.435], [10.15, 5.569, 10.005], [9.481, 9.789, 11.66], [8.544, 4.627, 5.404], [3.408, 8.782, 9.997], [0.797, 4.043, 5.428], [4.322, 8.968, 15.316], [3.434, 2.932, 5.719], [7.204, 9.914, 10.458], [5.918, 7.465, 7.197], [4.088, 4.281, 7.818], [10.306, 6.548, 5.426], [6.798, 5.426, 13.501], [8.363, 1.619, 7.769], [0.286, 5.98, 8.564], [6.57, 2.179, 12.399], [2.669, 10.062, 6.269], [2.097, 4.059, 18.735], [9.507, 0.617, 8.392], [7.537, 9.067, 9.024], [5.611, 6.534, 8.489], [2.092, 7.518, 6.256], [8.942, 9.605, 8.496], [4.738, 3.371, 6.622], [9.343, 1.836, 12.519], [9.788, 1.209, 9.881], [7.131, 2.637, 8.159], [1.788, 3.089, 7.681], [0.092, 4.396, 12.397], [5.706, 2.26, 7.392], [6.842, 6.506, 6.26], [2.476, 10.444, 13.736], [4.996, 8.35, 10.045], [10.029, 0.832, 11.429], [7.274, 6.378, 12.36], [7.399, 8.008, 12.422], [4.472, 6.182, 15.324], [2.751, 7.615, 10.961], [6.583, 7.692, 14.991], [3.347, 10.244, 10.648], [3.636, 3.834, 11.474], [9.47, 4.886, 11.308], [1.808, 2.898, 6.044], [3.081, 8.616, 6.904], [2.855, 2.367, 15.213], [1.984, 9.038, 23.592], [8.051, 4.004, 17.126], [5.484, 9.036, 23.588], [6.787, 8.477, 18.88], [9.517, 0.82, 16.22], [6.454, 6.011, 17.764], [3.735, 2.638, 23.154], [2.051, 0.153, 19.874], [3.491, 0.274, 15.596], [5.358, 3.753, 15.882], [0.494, 8.299, 18.942], [3.737, 4.108, 21.764], [7.236, 4.107, 21.773], [3.379, 4.308, 15.577], [1.993, 6.595, 23.537], [8.838, 0.064, 19.844], [0.234, 4.111, 21.776], [7.233, 2.634, 23.159], [3.608, 8.05, 18.507], [5.581, 0.408, 19.903], [8.983, 6.594, 23.544], [3.783, 1.183, 19.449], [10.328, 1.652, 19.487], [1.358, 4.746, 14.83], [9.19, 5.44, 15.119], [0.65, 3.306, 18.47], [1.988, 3.786, 23.584], [7.238, 1.382, 21.573], [10.0, 4.345, 16.589], [3.742, 6.636, 21.578], [0.226, 1.385, 21.578], [0.129, 0.575, 17.855], [5.487, 5.225, 22.061], [0.232, 9.356, 21.779], [7.237, 6.634, 21.582], [7.92, 1.844, 15.24], [3.733, 9.356, 21.772], [8.982, 3.785, 23.592], [0.158, 6.45, 19.412], [5.362, 7.181, 18.983], [3.735, 7.887, 23.165], [2.037, 9.257, 18.155], [0.234, 7.89, 23.172], [8.984, 5.226, 22.068], [3.101, 2.987, 19.353], [5.485, 1.342, 23.524], [7.234, 7.886, 23.168], [3.733, 1.381, 21.573], [7.682, 0.872, 17.728], [7.236, 9.354, 21.774], [5.486, 6.592, 23.538], [0.104, 5.998, 13.802], [0.232, 2.638, 23.162], [8.914, 5.478, 19.839], [5.485, 10.47, 22.055], [0.236, 6.637, 21.587], [8.982, 9.037, 23.596], [1.982, 10.473, 22.061], [5.482, 3.784, 23.585], [6.46, 2.233, 16.644], [6.127, 2.779, 18.676], [8.636, 9.369, 16.435], [0.201, 5.875, 17.554], [1.982, 1.346, 23.529], [8.982, 10.474, 22.062], [7.249, 4.526, 19.051], [1.987, 5.227, 22.062], [5.308, 0.945, 15.849], [8.98, 1.343, 23.535], [9.921, 8.023, 14.274], [5.617, 5.391, 19.966], [1.0, 2.401, 13.824], [2.812, 0.699, 12.043], [7.81, 1.5, 13.466], [8.022, 9.598, 18.267], [0.962, 9.214, 14.451], [3.312, 0.405, 17.642], [8.165, 8.69, 14.754], [1.78, 9.346, 16.132], [6.808, 5.452, 15.636], [6.208, 6.139, 11.146], [10.417, 0.262, 14.568], [10.442, 2.586, 15.77], [1.048, 1.104, 11.821], [1.82, 5.282, 19.808], [8.942, 6.176, 12.197], [1.742, 7.227, 13.354], [2.77, 4.6, 17.37], [4.402, 7.535, 13.104], [8.664, 2.726, 19.579], [7.218, 1.429, 19.626]]}, "structure_after_r2SCAN": {"cell_angstrom": [10.5, 10.5, 29.0], "elements": "O Si O Si O O Si Si O Si O Si O O O O Si O O O O Si Si O O O Si O O O O O Si O O O O Si O O O O Si O O Si Si Si O O O Si O O Si O O O O O O Si Si O O O O O Si Si Si Si O O O O O Hf O Hf O Hf O O O O Hf O O O Hf O O O Hf Hf O O O O O Hf O O O Hf O O O O O Hf Hf Hf Hf Hf Hf O O Hf O O O O Hf Hf O Hf O O Hf O Hf O O O O Hf Hf Hf O O O O Eu Ga Ga Ga Ga O Ga O Eu O O O O O O O O O O Ga", "tags": "11000111100000111010100001100110101010001001010000001100100111111111110012121112111122121221121111122122122212211212212221221212222211112212121111111111111111111111", "positions_angstrom": [[3.18, 2.619, 12.382], [6.612, 3.284, 11.081], [5.775, 4.204, 5.664], [0.482, 7.724, 6.308], [7.397, 4.171, 7.674], [2.736, 3.743, 10.092], [7.823, 9.59, 11.879], [2.964, 6.951, 12.356], [5.143, 3.963, 10.969], [7.151, 4.893, 6.228], [1.87, 5.605, 8.543], [2.647, 4.184, 8.554], [4.549, 8.046, 6.566], [10.038, 4.964, 7.539], [6.858, 2.451, 9.721], [7.985, 4.231, 11.066], [5.971, 7.185, 9.896], [0.224, 9.252, 5.763], [7.561, 7.608, 9.711], [6.677, 8.81, 7.678], [7.468, 10.324, 13.349], [1.114, 0.074, 6.216], [10.056, 5.0, 5.908], [2.691, 8.866, 8.469], [0.391, 0.531, 7.584], [3.212, 5.308, 12.249], [4.686, 7.88, 14.648], [0.072, 7.45, 7.883], [1.223, 1.496, 5.435], [10.126, 5.629, 10.002], [9.416, 9.925, 11.698], [8.544, 4.627, 5.404], [3.362, 8.82, 9.994], [0.797, 4.043, 5.428], [4.091, 9.216, 15.251], [3.434, 2.932, 5.719], [7.178, 9.97, 10.412], [5.918, 7.465, 7.197], [4.088, 4.281, 7.818], [10.306, 6.548, 5.426], [6.727, 5.561, 13.48], [8.363, 1.619, 7.769], [0.286, 5.98, 8.564], [6.43, 2.372, 12.375], [2.669, 10.062, 6.269], [1.787, 4.373, 18.7], [9.507, 0.617, 8.392], [7.537, 9.067, 9.024], [5.611, 6.534, 8.489], [2.092, 7.518, 6.256], [8.942, 9.605, 8.496], [4.738, 3.371, 6.622], [9.186, 1.998, 12.423], [9.774, 1.253, 9.851], [7.131, 2.637, 8.159], [1.788, 3.089, 7.681], [-0.046, 4.537, 12.434], [5.706, 2.26, 7.392], [6.842, 6.506, 6.26], [2.242, 10.65, 13.772], [4.964, 8.453, 9.98], [9.945, 0.966, 11.42], [7.187, 6.531, 12.353], [7.337, 8.159, 12.453], [4.242, 6.429, 15.295], [2.729, 7.584, 10.866], [6.361, 7.942, 14.943], [3.214, 10.245, 10.713], [3.603, 3.9, 11.457], [9.379, 5.016, 11.298], [1.808, 2.898, 6.044], [3.081, 8.616, 6.904], [2.674, 2.61, 15.226], [1.673, 9.345, 23.531], [7.814, 4.258, 17.13], [5.173, 9.343, 23.527], [6.545, 8.766, 18.811], [9.253, 1.114, 16.201], [6.218, 6.293, 17.786], [3.424, 2.946, 23.093], [1.779, 0.436, 19.83], [3.281, 0.522, 15.609], [5.121, 3.994, 15.862], [0.227, 8.597, 18.894], [3.426, 4.415, 21.702], [6.925, 4.414, 21.712], [3.164, 4.571, 15.574], [1.682, 6.902, 23.476], [8.56, 0.363, 19.812], [-0.078, 4.418, 21.715], [6.922, 2.941, 23.098], [3.374, 8.329, 18.502], [5.272, 0.694, 19.859], [8.672, 6.901, 23.483], [3.491, 1.497, 19.413], [10.032, 1.968, 19.455], [1.21, 4.972, 14.802], [9.032, 5.696, 15.106], [0.334, 3.618, 18.428], [1.676, 4.094, 23.523], [6.927, 1.689, 21.512], [9.74, 4.602, 16.606], [3.431, 6.944, 21.517], [-0.085, 1.692, 21.517], [-0.174, 0.889, 17.839], [5.176, 5.533, 22.0], [-0.08, 9.664, 21.718], [6.926, 6.942, 21.521], [7.68, 2.116, 15.198], [3.422, 9.663, 21.711], [8.671, 4.093, 23.531], [-0.157, 6.762, 19.368], [5.135, 7.467, 18.987], [3.424, 8.195, 23.104], [1.814, 9.524, 18.171], [-0.077, 8.197, 23.111], [8.673, 5.534, 22.007], [2.743, 3.267, 19.334], [5.174, 1.65, 23.463], [6.923, 8.194, 23.107], [3.422, 1.689, 21.512], [7.441, 1.146, 17.674], [6.925, 9.661, 21.713], [5.174, 6.899, 23.477], [-0.041, 6.208, 13.784], [-0.079, 2.946, 23.101], [8.608, 5.777, 19.798], [5.174, 10.777, 21.994], [-0.075, 6.944, 21.526], [8.671, 9.345, 23.535], [1.671, 10.781, 22.0], [5.17, 4.092, 23.524], [6.219, 2.486, 16.6], [5.831, 3.047, 18.618], [8.425, 9.634, 16.392], [-0.063, 6.155, 17.538], [1.671, 1.654, 23.468], [8.671, 10.781, 22.001], [6.959, 4.791, 19.046], [1.676, 5.534, 22.001], [5.093, 1.177, 15.832], [8.669, 1.651, 23.474], [9.787, 8.251, 14.274], [5.316, 5.654, 19.926], [0.834, 2.662, 13.81], [2.69, 0.81, 12.049], [7.678, 1.698, 13.434], [7.819, 9.872, 18.236], [0.718, 9.532, 14.502], [3.072, 0.665, 17.629], [7.98, 8.902, 14.728], [1.555, 9.612, 16.164], [6.608, 5.703, 15.633], [6.073, 6.293, 11.192], [10.168, 0.556, 14.559], [10.185, 2.864, 15.765], [0.949, 1.301, 11.81], [1.498, 5.592, 19.768], [8.853, 6.337, 12.146], [1.602, 7.255, 13.204], [2.506, 4.875, 17.345], [4.241, 7.703, 13.059], [8.362, 3.017, 19.55], [6.918, 1.703, 19.57]]}, "run_times": ["melt and quench of 2 cells with the learned potential PET-MAD, 64 runs (164 atoms): 3,142 to 5,667 s each on 4 vCPUs (AMD EPYC).", "r²SCAN relaxation in VASP, 128 runs (164 atoms): 1,102 to 7,473 s each on 16 vCPUs (AMD EPYC, Intel Xeon).", "HSE06 single point in VASP, 4 runs (164 atoms): 1,458 to 1,995 s each on 16 vCPUs (AMD EPYC, Intel Xeon)."]}